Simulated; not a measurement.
{"formula": "C14H10Cl3NO4", "space_group": "C2", "property": "electric field gradients and quadrupole couplings", "method": {"name": "r²SCAN+rVV10", "program": "dft", "known_error": "In our tests on 74 crystals, 83 quadrupole couplings of various elements lay typically 10% from the measured ones, and within 25% four times in five, though small ones can be far off."}, "notes": ["The gradients are for atoms at rest. Vzz is the tensor's principal value of largest size. A coupling is the size of eQVzz/h, for the isotope's tabulated quadrupole moment Q (Stone, IAEA, INDC(NDS)-0833, 2021). A site's number counts its element's sites in the structure's order.", "Our tests had no ²H, and no ¹⁴N in a molecule. Where water or a CH₃, NH₃ or NH₄ group turns, a measured coupling is an average, and can be far smaller.", "The remaining notes are on the crystal's structure and ground state.", "In a crystal of molecules, the gap in r²SCAN+rVV10 was typically 35 to 45% narrower than by G₀W₀ in our tests."], "caution": "Some of these results are doubtful; see the notes after them.", "values": {"sites": {"C1": {"Vzz_1e21_V_per_m2": 2.18, "asymmetry": 0.32}, "C2": {"Vzz_1e21_V_per_m2": 2.71, "asymmetry": 0.18}, "C3": {"Vzz_1e21_V_per_m2": 1.78, "asymmetry": 0.48}, "C4": {"Vzz_1e21_V_per_m2": -3.07, "asymmetry": 0.62}, "C5": {"Vzz_1e21_V_per_m2": 2.78, "asymmetry": 0.12}, "C6": {"Vzz_1e21_V_per_m2": -2.79, "asymmetry": 0.82}, "C7": {"Vzz_1e21_V_per_m2": 3.57, "asymmetry": 0.69}, "C8": {"Vzz_1e21_V_per_m2": 3.7, "asymmetry": 0.31}, "C9": {"Vzz_1e21_V_per_m2": -2.96, "asymmetry": 0.46}, "C10": {"Vzz_1e21_V_per_m2": 2.9, "asymmetry": 0.15}, "C11": {"Vzz_1e21_V_per_m2": -3.55, "asymmetry": 0.64}, "C12": {"Vzz_1e21_V_per_m2": 2.55, "asymmetry": 0.2}, "C13": {"Vzz_1e21_V_per_m2": 2.52, "asymmetry": 0.13}, "C14": {"Vzz_1e21_V_per_m2": 2.75, "asymmetry": 0.24}, "H1": {"Vzz_1e21_V_per_m2": 2.85, "asymmetry": 0.08, "isotope": "2H", "quadrupole_coupling_size_MHz": 0.197, "highest_NQR_line_MHz": 0.152}, "H2": {"Vzz_1e21_V_per_m2": 2.88, "asymmetry": 0.05, "isotope": "2H", "quadrupole_coupling_size_MHz": 0.199, "highest_NQR_line_MHz": 0.152}, "H3": {"Vzz_1e21_V_per_m2": 2.7, "asymmetry": 0.06, "isotope": "2H", "quadrupole_coupling_size_MHz": 0.186, "highest_NQR_line_MHz": 0.142}, "H4": {"Vzz_1e21_V_per_m2": 2.33, "asymmetry": 0.07, "isotope": "2H", "quadrupole_coupling_size_MHz": 0.161, "highest_NQR_line_MHz": 0.124}, "H5": {"Vzz_1e21_V_per_m2": 2.79, "asymmetry": 0.07, "isotope": "2H", "quadrupole_coupling_size_MHz": 0.193, "highest_NQR_line_MHz": 0.148}, "H6": {"Vzz_1e21_V_per_m2": 2.45, "asymmetry": 0.05, "isotope": "2H", "quadrupole_coupling_size_MHz": 0.169, "highest_NQR_line_MHz": 0.129}, "H7": {"Vzz_1e21_V_per_m2": 2.85, "asymmetry": 0.07, "isotope": "2H", "quadrupole_coupling_size_MHz": 0.197, "highest_NQR_line_MHz": 0.151}, "H8": {"Vzz_1e21_V_per_m2": 1.34, "asymmetry": 0.14, "isotope": "2H", "quadrupole_coupling_size_MHz": 0.093, "highest_NQR_line_MHz": 0.073}, "H9": {"Vzz_1e21_V_per_m2": 2.86, "asymmetry": 0.07, "isotope": "2H", "quadrupole_coupling_size_MHz": 0.198, "highest_NQR_line_MHz": 0.152}, "H10": {"Vzz_1e21_V_per_m2": 2.82, "asymmetry": 0.06, "isotope": "2H", "quadrupole_coupling_size_MHz": 0.195, "highest_NQR_line_MHz": 0.149}, "O1": {"Vzz_1e21_V_per_m2": -13.9, "asymmetry": 0.26, "isotope": "17O", "quadrupole_coupling_size_MHz": 8.63, "highest_NQR_line_MHz": 2.55}, "O2": {"Vzz_1e21_V_per_m2": -13.3, "asymmetry": 0.34, "isotope": "17O", "quadrupole_coupling_size_MHz": 8.21, "highest_NQR_line_MHz": 2.41}, "O3": {"Vzz_1e21_V_per_m2": 12.0, "asymmetry": 0.13, "isotope": "17O", "quadrupole_coupling_size_MHz": 7.4, "highest_NQR_line_MHz": 2.21}, "O4": {"Vzz_1e21_V_per_m2": 10.4, "asymmetry": 0.92, "isotope": "17O", "quadrupole_coupling_size_MHz": 6.46, "highest_NQR_line_MHz": 1.73}, "N": {"Vzz_1e21_V_per_m2": 2.96, "asymmetry": 0.32, "isotope": "14N", "quadrupole_coupling_size_MHz": 1.46, "highest_NQR_line_MHz": 1.21}, "Cl1": {"Vzz_1e21_V_per_m2": 36.2, "asymmetry": 0.17, "Vzz_axis": "towards a neighbouring C", "isotope": "35Cl", "quadrupole_coupling_size_MHz": 71.5, "highest_NQR_line_MHz": 35.9}, "Cl2": {"Vzz_1e21_V_per_m2": 36.7, "asymmetry": 0.12, "Vzz_axis": "towards a neighbouring C", "isotope": "35Cl", "quadrupole_coupling_size_MHz": 72.5, "highest_NQR_line_MHz": 36.3}, "Cl3": {"Vzz_1e21_V_per_m2": 35.3, "asymmetry": 0.11, "Vzz_axis": "towards a neighbouring C", "isotope": "35Cl", "quadrupole_coupling_size_MHz": 69.7, "highest_NQR_line_MHz": 34.9}}}, "structure": {"cell": {"a": 12.611, "b": 7.531, "c": 15.915, "beta": 108.94}, "sites": [["C", "4c", 0.0111, 0, 0.2297], ["C", "4c", 0.013, 0.6397, 0.7459], ["C", "4c", 0.0451, 0.745, 0.3261], ["C", "4c", 0.0476, 0.8942, 0.8419], ["C", "4c", 0.0583, 0.9269, 0.3137], ["C", "4c", 0.0589, 0.712, 0.8299], ["C", "4c", 0.0969, 0.6555, 0.413], ["C", "4c", 0.1206, 0.0491, 0.3886], ["C", "4c", 0.183, 0.1925, 0.6696], ["C", "4c", 0.1923, 0.0128, 0.6545], ["C", "4c", 0.2082, 0.4755, 0.1903], ["C", "4c", 0.2179, 0.6554, 0.1746], ["C", "4c", 0.2273, 0.2647, 0.7541], ["C", "4c", 0.2473, 0.9031, 0.7253], ["H", "4c", 0.0197, 0.1404, 0.2184], ["H", "4c", 0.0192, 0.4982, 0.7364], ["H", "4c", 0.056, 0.3635, 0.5962], ["H", "4c", 0.1128, 0.2391, 0.5347], ["H", "4c", 0.157, 0.9595, 0.588], ["H", "4c", 0.1844, 0.412, 0.5935], ["H", "4c", 0.1827, 0.7093, 0.1082], ["H", "4c", 0.2185, 0.678, 0.5277], ["H", "4c", 0.2212, 0.4061, 0.7646], ["H", "4c", 0.244, 0.263, 0.2857], ["O", "4c", 0.069, 0.5065, 0.4292], ["O", "4c", 0.0703, 0.1092, 0.4374], ["O", "4c", 0.1766, 0.7487, 0.4689], ["O", "4c", 0.2213, 0.0855, 0.3931], ["N", "4c", 0.1303, 0.3081, 0.5945], ["Cl", "4c", 0.1052, 0.9907, 0.9445], ["Cl", "4c", 0.1248, 0.5749, 0.9177], ["Cl", "4c", 0.1383, 0.3355, 0.1033]], "relaxed_in": "r²SCAN+rVV10", "starting_structure": "a measured one from the Crystallography Open Database"}, "ground_state": {"method": "r²SCAN+rVV10", "program": "dft", "energy_above_hull_meV_per_atom": 233, "magnetic_order": "none"}, "notes_on_the_results": {"notes": ["By Löwdin's projections, Cl1's p orbital along the axis of Vzz holds 1.26 electrons, and the two across it 1.93 each on average; Cl2's p orbital along the axis of Vzz holds 1.25 electrons, and the two across it 1.93 each on average; Cl3's p orbital along the axis of Vzz holds 1.27 electrons, and the two across it 1.94 each on average. These counts move charge from anions to cations, so they compare only between sites with like neighbours, and to about 0.03 electron. In our tests such counts followed large changes of a gradient, but not always those of about 10%.", "Where the asymmetry is near 1, Vzz's sign and axis say little."]}, "run_times": {"this_property": ["r²SCAN+rVV10 single point with electric field gradients (64 atoms, 60 k-points): 37 s on 16 vCPUs (AMD EPYC).", "r²SCAN+rVV10 single point (64 atoms, 60 k-points): 54 s on 16 vCPUs (AMD EPYC).", "Together these used 24 vCPU-minutes."]}}